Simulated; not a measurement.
{"formula": "Ca11Pd4Ag9", "space_group": "Cmmm", "property": "relaxed structure and formation energy", "method": {"name": "r²SCAN", "program": "dft", "known_error": "On alloys and other crystals with few anions or none in our tests, it missed measured formation enthalpies by 0.05 eV per atom and volumes by 1.5% on average. Its competing phases and elements may have used any of our builds. Put on one zero, their energies agreed within 0.13 meV per atom in nine of ten, but about one magnetic run in fifty ended in another state."}, "notes": ["A learned potential took the relaxation's first steps, and DFT finished it. No distortion of lower symmetry was looked for, except any that an order of spins or orbitals brings, so the crystal may be unstable against one.", "The hull is built from a list of measured and predicted phases of these elements, in the same method. Most of those were relaxed by a learned potential and then loosely by DFT, which in a few left the potential's cell as it was.", "In our tests the cohesive energies of 22 transition metals missed by 0.4 eV per atom on average, and a compound carries its elements' errors in proportion.", "The states at the Fermi level are averaged over about 0.1 eV.", "A label such as Ca1 counts that element's sites, in the structure's order.", "The formation energy is relative to fcc Ca, fcc Pd (ferromagnetic in r²SCAN, unlike the real metal; the moments lower that metal by about 10 meV per Pd atom) and fcc Ag.", "Our list of phases has no other structure of this formula, so none was compared."], "values": {"formation_energy_eV_per_atom": -0.405, "energy_above_hull_meV_per_atom": 29, "cohesive_energy_eV_per_atom": 3.12, "band_gap_eV": 0.0, "states_at_fermi_level_per_eV_per_atom": 0.39, "unenhanced_sommerfeld_coefficient_mJ_per_K2_per_mol_of_atoms": 0.93, "density_g_per_cm3": 5.34, "volume_Å3_per_atom": 23.82, "magnetic_order": "none", "dimensions_of_bonding": 3, "is_polar": false, "nearest_neighbours_Å": {"Ca–Pd": 2.88, "Pd–Ag": 2.97, "Ca–Ag": 3.15}, "neighbours": {"Ca1": "8 Ag at 3.18 Å and 4 Ca (2 at 3.57 and 2 at 3.75 Å)", "Ca2 and Ca4": "4 Pd at 2.91 Å and 6 Ag at 3.25 to 3.41 Å", "Ca3": "8 Ag (4 at 3.20 and 4 at 3.48 Å) and 5 Ca (2 at 3.46, 1 at 3.57 and 2 at 3.75 Å)", "Ca5": "2 Pd at 2.88 Å, 6 Ag (2 at 3.15, 2 at 3.19 and 2 at 3.42 Å) and 2 Ca at 3.44 and 3.46 Å", "Pd": "6 Ca (2 at 2.88 and 4 at 2.91 Å) and 3 Ag (2 at 2.97 and 1 at 3.00 Å)", "Ag1": "4 Pd at 2.97 Å, 8 Ca (4 at 3.37 and 4 at 3.41 Å) and 2 Ag at 3.75 Å", "Ag2 and Ag3": "1 Pd at 2.97 to 3.00 Å, 3 Ag (1 at 2.98 to 3.02 and 2 at 3.75 Å) and 8 Ca at 3.15 to 3.48 Å"}, "shortest_distances_of_other_pairs_Å": {"Pd–Pd": 3.75}, "lowest_mixture_of_other_formulas": [{"formula": "Ca2PdAg", "space_group": "P2_1/m", "share_of_atoms": 0.667, "formation_energy_eV_per_atom": -0.508, "structure_is_from": "Alexandria"}, {"formula": "CaAg2", "space_group": "Imma", "share_of_atoms": 0.25, "formation_energy_eV_per_atom": -0.28, "structure_is_from": "the Materials Project"}, {"formula": "CaAg", "space_group": "Cmcm", "share_of_atoms": 0.083, "formation_energy_eV_per_atom": -0.306, "structure_is_from": "the Materials Project"}], "energy_above_that_mixture_meV_per_atom": 29}, "structure": {"cell": {"a": 14.27, "b": 21.388, "c": 3.746}, "sites": [["Ca", "2a", 0, 0, 0], ["Ca", "4g", 0.3002, 0, 0], ["Ca", "4i", 0, 0.1668, 0], ["Ca", "4i", 0, 0.369, 0], ["Ca", "8p", 0.2426, 0.1697, 0], ["Pd", "8q", 0.1476, 0.402, 0.5], ["Ag", "2c", 0.5, 0, 0.5], ["Ag", "8q", 0.1043, 0.2663, 0.5], ["Ag", "8q", 0.146, 0.0706, 0.5]], "relaxed_in": "r²SCAN", "before_relaxation": {"source": "a calculated one from the Alexandria database", "space_group": "Cmmm", "cell": {"a": 14.342, "b": 21.622, "c": 3.764}, "sites": [["Ca", "2a", 0, 0, 0], ["Ca", "4g", 0.2982, 0, 0], ["Ca", "4i", 0, 0.1662, 0], ["Ca", "4i", 0, 0.3676, 0], ["Ca", "8p", 0.2434, 0.1699, 0], ["Pd", "8q", 0.1478, 0.4021, 0.5], ["Ag", "2c", 0.5, 0, 0.5], ["Ag", "8q", 0.1056, 0.2642, 0.5], ["Ag", "8q", 0.1434, 0.0724, 0.5]]}}, "notes_on_the_results": {"notes": ["No lower state came from starting with parallel spins."]}, "run_times": {"relaxation_and_ground_state": ["The learned potential PET-MAD, first guess at the structure, which DFT may not use (24 atoms): 10 s on 4 vCPUs (AMD EPYC).", "r²SCAN single point, 2 runs (24 atoms): 38 s (64 k-points, light settings) and 62 s (24 k-points, spin-polarised) on 4 vCPUs (Intel Xeon).", "r²SCAN single point, 3 runs (24 atoms): from 14 s (64 k-points, spin-polarised, light settings) to 19 s (168 k-points) on 16 vCPUs (Intel Xeon), summing to 52 s.", "r²SCAN relaxation, 2 runs (24 atoms, 4 steps): 34 s (90 k-points) and 35 s (168 k-points) on 16 vCPUs (Intel Xeon).", "r²SCAN single point with band energies (24 atoms, 99 k-points, bands at 100 k-points): 53 s on 16 vCPUs (Intel Xeon).", "Together these used 54 vCPU-minutes."]}}